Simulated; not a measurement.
{"material": "amorphous Ta₀.₇Hf₀.₃O₂.₃₅ on monolayer MoS₂", "family": "amorphous insulators on monolayer channels", "design": {"channel": "MoS2", "host": "Ta", "guest": "Hf", "share": 0.3, "nitrogen": 0}, "what": "one periodic stack of amorphous Ta₀.₇Hf₀.₃O₂.₃₅ and monolayer MoS₂, with two interfaces", "formula": "Hf10Mo12Ta24H8O84S24", "method": "A stack is periodic, with one perfect trigonal prismatic sheet of 12 formula units between the two faces of a film of the insulator. The film was melted and quenched alone by the learned potential PET-MAD, with every mass set to 25 u, and four hydrogens on each face, which extra anions balance (two H₂O in an oxide). Restraints kept it within 21 Å, the anions apart, and each hydrogen on an anion near its face. That potential, with D3's dispersion, laid the sheet on the film and set the stack's height. Then r²SCAN+rVV10 relaxed its atoms for up to about eight steps at Γ, and r²SCAN at one other k-point lined up the sheet and the film's middle by the potentials at their atoms. The insulator's edges are medians over 6 cells of the glass alone, which PET-MAD quenched and r²SCAN relaxed. They are from PBE0 with 1/ε∞ of exact exchange, in one snapshot of PET-MAD's zero-point and 300 K vibrations. The sheet is cut from the 2H crystal, as r²SCAN+rVV10 relaxes that. Its edges are the free sheet's in HSE06, each moved as spin–orbit coupling moves r²SCAN's. The code is our DFT code, but for the crystal, the spin–orbit shifts and the glass's ε∞, which are VASP's.", "check_against_measurements": {"summary": "This method failed its check, against 20 barriers for holes by photoemission on MoS₂ and WS₂ of one or more layers. A change of insulator was 1.31 eV off (root mean square), where 0.5 was allowed and predicting no change gives 1.28. The values were 1.0 eV off, and the worst, one each of TiO₂ and ZnO, 2.5 eV. Three changes of channel on silica were 0.95 eV off, against 0.57. Six conduction edges by internal photoemission were from 0.4 eV too low to 1.4 eV too high. These figures are from before hydrogen was tethered to the anions in the melt. The channel's gap, which the barrier for electrons subtracts, is unchecked, as are the density, the permittivity and the bonds.", "properties": {}}, "caveats": ["The barriers rest on the dipoles of the film's faces, which the potential and the assumed amount of hydrogen set, and the standard errors leave that out. The potential feels no long-range field, and nothing keeps a film unpolarised. So a stack's barriers are for the film's middle, between faces whose own can differ by 2 eV. An insulator that is grown on a sheet may meet it quite differently, and its screening of the sheet's gap isn't included.", "A stack has a gap if r²SCAN gives it over 0.3 eV at its one k-point. The others are averaged in, and the mean is unsound if they are the majority.", "By our own rule, a cell is partly crystallised if its cations' strongest Bragg peak is over half a perfect crystal's. Glassy ones have 0.15 to 0.4 of it, and some lie between.", "The hybrid's gaps of these glasses can miss those of real films by about 2 eV either way. Silica's is 9.9 eV against a measured 8.9 (Afanas'ev and Stesmans, 2000).", "The quick quench leaves defects in some films, such as molecules of water, or silicon with under four anions."], "this_stack": {"electron_barrier_ev": 1.474, "hole_barrier_ev": 2.183, "r2scan_gap_at_one_k_point_ev": 2.105}, "mean_of_all_stacks": {"electron_barrier_ev": 1.596, "hole_barrier_ev": 2.063, "percent_with_a_gap": 100.0}, "partly_crystallised": false, "strongest_bragg_peak_of_the_cations": 0.271, "closest_pair_across_without_hydrogen": {"atoms": "S–O", "angstrom": 2.92}, "hydrogens_on_no_anion": 0, "quench_ps": 13.8, "structure_from_learned_potential": {"lattice_angstrom": [[11.0, 0.0, 0.0], [-5.5, 9.526, 0.0], [0.0, 0.0, 25.488]], "sites_fractional": [["Mo", 0.1771, 0.6774, 0.0558], ["S", 0.8429, 0.3436, 0.9951], ["S", 0.8471, 0.3454, 0.1172], ["Mo", 0.3447, 0.0109, 0.0574], ["S", 0.011, 0.6774, 0.9952], ["S", 0.0115, 0.6768, 0.1175], ["Mo", 0.1785, 0.1768, 0.0555], ["S", 0.8457, 0.8433, 0.9956], ["S", 0.8447, 0.843, 0.1176], ["Mo", 0.3458, 0.5099, 0.0546], ["S", 0.0106, 0.175, 0.9943], ["S", 0.013, 0.1788, 0.1167], ["Mo", 0.5121, 0.8439, 0.0571], ["S", 0.1779, 0.5111, 0.9941], ["S", 0.1787, 0.5093, 0.1139], ["Mo", 0.5116, 0.3442, 0.0561], ["S", 0.1788, 0.0089, 0.9954], ["S", 0.1772, 0.0112, 0.1175], ["Mo", 0.6781, 0.6767, 0.0562], ["S", 0.3455, 0.3432, 0.9942], ["S", 0.3441, 0.3442, 0.1164], ["Mo", 0.8456, 0.0099, 0.0568], ["S", 0.5127, 0.6795, 0.9948], ["S", 0.5099, 0.6751, 0.1169], ["Mo", 0.6793, 0.1775, 0.0571], ["S", 0.3457, 0.8461, 0.9972], ["S", 0.3437, 0.8428, 0.1179], ["Mo", 0.8451, 0.5108, 0.0564], ["S", 0.5123, 0.1764, 0.9961], ["S", 0.5121, 0.1787, 0.1179], ["Mo", 0.0114, 0.843, 0.0566], ["S", 0.6789, 0.5104, 0.9953], ["S", 0.678, 0.5105, 0.1173], ["Mo", 0.0103, 0.3426, 0.0548], ["S", 0.6796, 0.0108, 0.9966], ["S", 0.6791, 0.0109, 0.1183], ["O", 0.0945, 0.3535, 0.3319], ["O", 0.9026, 0.7754, 0.3158], ["Ta", 0.3514, 0.243, 0.6462], ["O", 0.1894, 0.2536, 0.4243], ["O", 0.4457, 0.539, 0.363], ["Hf", 0.1515, 0.8019, 0.4857], ["O", 0.3753, 0.1954, 0.8861], ["Ta", 0.9469, 0.8627, 0.5575], ["Hf", 0.5167, 0.716, 0.4108], ["O", 0.5738, 0.5391, 0.877], ["O", 0.097, 0.0912, 0.8598], ["Ta", 0.2666, 0.8111, 0.3702], ["O", 0.8775, 0.1566, 0.5505], ["O", 0.9981, 0.2571, 0.6454], ["Ta", 0.6151, 0.2465, 0.5596], ["O", 0.3698, 0.4856, 0.25], ["Ta", 0.2124, 0.1007, 0.402], ["O", 0.0472, 0.069, 0.6776], ["O", 0.3796, 0.3552, 0.7042], ["O", 0.0232, 0.5062, 0.6706], ["O", 0.1105, 0.8309, 0.8486], ["O", 0.7806, 0.9045, 0.8705], ["O", 0.9319, 0.7444, 0.7315], ["O", 0.7703, 0.3253, 0.6037], ["O", 0.6112, 0.8575, 0.5903], ["O", 0.767, 0.9587, 0.2655], ["O", 0.3512, 0.7725, 0.6487], ["Ta", 0.9271, 0.0773, 0.8457], ["Hf", 0.8109, 0.3105, 0.8025], ["O", 0.2582, 0.2946, 0.5996], ["O", 0.1311, 0.3975, 0.5386], ["O", 0.7664, 0.907, 0.6945], ["O", 0.818, 0.4395, 0.4825], ["O", 0.174, 0.6601, 0.3216], ["O", 0.514, 0.6366, 0.6762], ["Ta", 0.4252, 0.5247, 0.74], ["O", 0.2755, 0.9822, 0.3457], ["O", 0.5852, 0.8537, 0.4797], ["O", 0.0429, 0.0636, 0.3601], ["O", 0.6612, 0.1505, 0.5049], ["O", 0.7433, 0.1193, 0.6721], ["O", 0.608, 0.6542, 0.7708], ["Hf", 0.4688, 0.182, 0.3364], ["O", 0.7887, 0.5732, 0.4111], ["O", 0.7201, 0.6567, 0.5562], ["Ta", 0.7564, 0.0464, 0.4972], ["O", 0.5912, 0.3818, 0.5192], ["O", 0.3886, 0.4295, 0.8042], ["O", 0.2704, 0.7264, 0.8946], ["O", 0.4367, 0.8103, 0.3653], ["O", 0.8953, 0.4588, 0.3528], ["O", 0.83, 0.7085, 0.83], ["Ta", 0.0622, 0.9003, 0.6928], ["O", 0.8422, 0.1252, 0.3471], ["Ta", 0.7276, 0.5585, 0.4886], ["O", 0.3694, 0.9571, 0.8172], ["O", 0.4928, 0.8618, 0.7372], ["O", 0.749, 0.357, 0.727], ["Ta", 0.0262, 0.2405, 0.3908], ["O", 0.8737, 0.1047, 0.4413], ["Ta", 0.2524, 0.5828, 0.5148], ["Ta", 0.6057, 0.7378, 0.538], ["O", 0.0868, 0.5915, 0.4865], ["Ta", 0.9851, 0.7025, 0.8007], ["O", 0.916, 0.241, 0.8533], ["O", 0.6586, 0.3363, 0.8374], ["O", 0.6804, 0.0943, 0.7996], ["O", 0.1557, 0.9819, 0.7546], ["O", 0.0748, 0.711, 0.4067], ["O", 0.3241, 0.5966, 0.4494], ["Ta", 0.5159, 0.9264, 0.8063], ["O", 0.1528, 0.7152, 0.758], ["O", 0.1372, 0.975, 0.4536], ["O", 0.1624, 0.5106, 0.2287], ["O", 0.9244, 0.0497, 0.7745], ["O", 0.4698, 0.0648, 0.5791], ["O", 0.8992, 0.547, 0.2625], ["O", 0.6454, 0.5895, 0.2766], ["O", 0.8088, 0.9011, 0.521], ["O", 0.8772, 0.2803, 0.2539], ["O", 0.4122, 0.1903, 0.4088], ["O", 0.6036, 0.6254, 0.466], ["O", 0.7039, 0.8169, 0.3773], ["Ta", 0.4885, 0.338, 0.8408], ["Hf", 0.2974, 0.8948, 0.6042], ["O", 0.9262, 0.7206, 0.5005], ["O", 0.9265, 0.8279, 0.6267], ["Hf", 0.5705, 0.8309, 0.6697], ["O", 0.3365, 0.2465, 0.3121], ["O", 0.2698, 0.0459, 0.6506], ["O", 0.5176, 0.7706, 0.839], ["Ta", 0.1887, 0.6542, 0.6974], ["O", 0.4154, 0.6013, 0.5498], ["O", 0.2716, 0.5548, 0.7301], ["O", 0.5811, 0.108, 0.2991], ["Hf", 0.8543, 0.9177, 0.33], ["Ta", 0.9455, 0.5138, 0.4277], ["O", 0.1402, 0.8864, 0.556], ["O", 0.1378, 0.7901, 0.6598], ["O", 0.4008, 0.2094, 0.787], ["Ta", 0.4524, 0.448, 0.3052], ["Ta", 0.843, 0.3235, 0.676], ["O", 0.2813, 0.7624, 0.5417], ["Ta", 0.8983, 0.0952, 0.7041], ["Ta", 0.6573, 0.7072, 0.8411], ["Hf", 0.246, 0.0435, 0.8269], ["O", 0.5303, 0.9787, 0.8952], ["Ta", 0.7539, 0.1173, 0.285], ["Hf", 0.799, 0.5721, 0.329], ["O", 0.0017, 0.3753, 0.4266], ["O", 0.5216, 0.3032, 0.6172], ["O", 0.319, 0.8745, 0.4406], ["Hf", 0.0381, 0.4767, 0.2901], ["Ta", 0.0616, 0.2338, 0.581], ["O", 0.9401, 0.5202, 0.8155], ["O", 0.9254, 0.2749, 0.739], ["O", 0.601, 0.389, 0.3258], ["O", 0.0502, 0.0627, 0.5601], ["H", 0.2883, 0.5014, 0.239], ["H", 0.6563, 0.6673, 0.2557], ["H", 0.9087, 0.5955, 0.23], ["H", 0.1307, 0.4662, 0.1949], ["H", 0.2106, 0.7553, 0.8763], ["H", 0.4412, 0.8934, 0.9044], ["H", 0.5119, 0.0557, 0.8991], ["H", 0.2839, 0.666, 0.8708]]}, "structure_after_r2scan": {"lattice_angstrom": [[11.0, 0.0, 0.0], [-5.5, 9.526, 0.0], [0.0, 0.0, 25.488]], "sites_fractional": [["Mo", 0.2134, 0.6913, 0.0556], ["S", 0.8794, 0.3574, 0.9934], ["S", 0.8822, 0.3587, 0.1162], ["Mo", 0.3809, 0.0256, 0.0565], ["S", 0.0479, 0.6917, 0.9939], ["S", 0.0466, 0.6906, 0.117], ["Mo", 0.2145, 0.1918, 0.0545], ["S", 0.8819, 0.8582, 0.9939], ["S", 0.8807, 0.8575, 0.1167], ["Mo", 0.3823, 0.525, 0.0544], ["S", 0.0464, 0.1898, 0.993], ["S", 0.0484, 0.1923, 0.116], ["Mo", 0.5483, 0.8586, 0.0563], ["S", 0.2145, 0.5256, 0.9934], ["S", 0.2145, 0.523, 0.1142], ["Mo", 0.5478, 0.3585, 0.055], ["S", 0.2145, 0.0237, 0.9941], ["S", 0.2134, 0.0261, 0.1168], ["Mo", 0.7146, 0.6917, 0.055], ["S", 0.3817, 0.3586, 0.9931], ["S", 0.381, 0.3583, 0.1158], ["Mo", 0.8812, 0.0246, 0.0555], ["S", 0.5489, 0.6939, 0.9936], ["S", 0.5478, 0.6903, 0.1166], ["Mo", 0.7145, 0.1915, 0.0557], ["S", 0.3805, 0.8587, 0.9968], ["S", 0.3803, 0.8577, 0.1176], ["Mo", 0.881, 0.5247, 0.0551], ["S", 0.5474, 0.1908, 0.9944], ["S", 0.5484, 0.1931, 0.1171], ["Mo", 0.0476, 0.8578, 0.0556], ["S", 0.7147, 0.525, 0.9936], ["S", 0.7144, 0.5249, 0.1164], ["Mo", 0.0468, 0.357, 0.0541], ["S", 0.7146, 0.0246, 0.9947], ["S", 0.7154, 0.0256, 0.1174], ["O", 0.0786, 0.3437, 0.333], ["O", 0.886, 0.7648, 0.315], ["Ta", 0.3364, 0.2343, 0.6507], ["O", 0.1729, 0.2454, 0.4264], ["O", 0.4339, 0.5336, 0.3638], ["Hf", 0.1406, 0.7953, 0.4867], ["O", 0.367, 0.2, 0.8839], ["Ta", 0.9402, 0.8625, 0.5556], ["Hf", 0.5055, 0.7107, 0.4115], ["O", 0.5745, 0.5387, 0.8727], ["O", 0.0814, 0.0881, 0.86], ["Ta", 0.2542, 0.8033, 0.371], ["O", 0.8596, 0.1444, 0.5537], ["O", 0.9845, 0.2464, 0.6458], ["Ta", 0.5994, 0.2382, 0.5593], ["O", 0.349, 0.4689, 0.2514], ["Ta", 0.199, 0.0952, 0.4038], ["O", 0.0528, 0.0711, 0.6833], ["O", 0.4077, 0.3755, 0.7009], ["O", 0.0128, 0.4958, 0.6697], ["O", 0.1087, 0.8253, 0.8524], ["O", 0.7687, 0.9066, 0.873], ["O", 0.9134, 0.7251, 0.7267], ["O", 0.7529, 0.3145, 0.6038], ["O", 0.6059, 0.8662, 0.5868], ["O", 0.7526, 0.949, 0.2665], ["O", 0.3459, 0.7766, 0.6503], ["Ta", 0.9128, 0.0783, 0.8465], ["Hf", 0.805, 0.3144, 0.8015], ["O", 0.2392, 0.2854, 0.6059], ["O", 0.1185, 0.3901, 0.5384], ["O", 0.7696, 0.905, 0.6909], ["O", 0.807, 0.436, 0.4843], ["O", 0.16, 0.6481, 0.3246], ["O", 0.5192, 0.6601, 0.6729], ["Ta", 0.4358, 0.5412, 0.7348], ["O", 0.2624, 0.9737, 0.3467], ["O", 0.5717, 0.8453, 0.4801], ["O", 0.0293, 0.0545, 0.3616], ["O", 0.6469, 0.1441, 0.5041], ["O", 0.7291, 0.1067, 0.673], ["O", 0.6152, 0.668, 0.7679], ["Hf", 0.455, 0.1728, 0.3397], ["O", 0.7745, 0.5652, 0.4118], ["O", 0.7068, 0.6482, 0.5573], ["Ta", 0.7396, 0.0378, 0.4995], ["O", 0.5759, 0.3743, 0.5185], ["O", 0.3902, 0.4422, 0.7992], ["O", 0.2697, 0.7282, 0.8949], ["O", 0.4257, 0.8047, 0.366], ["O", 0.8808, 0.4519, 0.3532], ["O", 0.8357, 0.7297, 0.8271], ["Ta", 0.0455, 0.8853, 0.6922], ["O", 0.8277, 0.1154, 0.3484], ["Ta", 0.7145, 0.5525, 0.4902], ["O", 0.3688, 0.9672, 0.817], ["O", 0.4953, 0.8723, 0.7372], ["O", 0.7376, 0.3507, 0.7251], ["Ta", 0.0093, 0.2312, 0.3923], ["O", 0.8583, 0.0989, 0.4437], ["Ta", 0.2404, 0.5769, 0.5153], ["Ta", 0.5937, 0.7314, 0.5395], ["O", 0.0754, 0.5841, 0.4863], ["Ta", 0.9862, 0.7142, 0.7988], ["O", 0.9126, 0.2486, 0.853], ["O", 0.6397, 0.3279, 0.8297], ["O", 0.6807, 0.0942, 0.8029], ["O", 0.1227, 0.9431, 0.7607], ["O", 0.0614, 0.7059, 0.4077], ["O", 0.3128, 0.5916, 0.45], ["Ta", 0.5116, 0.9298, 0.8072], ["O", 0.1495, 0.7089, 0.7573], ["O", 0.1221, 0.967, 0.4548], ["O", 0.1496, 0.5081, 0.2299], ["O", 0.9083, 0.0419, 0.7757], ["O", 0.4617, 0.0545, 0.5799], ["O", 0.8871, 0.5417, 0.2632], ["O", 0.6279, 0.5771, 0.277], ["O", 0.798, 0.8926, 0.5201], ["O", 0.8614, 0.2714, 0.2566], ["O", 0.3985, 0.1782, 0.412], ["O", 0.5915, 0.621, 0.4675], ["O", 0.6929, 0.8088, 0.3781], ["Ta", 0.4737, 0.3368, 0.8354], ["Hf", 0.286, 0.8903, 0.6054], ["O", 0.9153, 0.7147, 0.5013], ["O", 0.9203, 0.833, 0.6253], ["Hf", 0.576, 0.857, 0.6683], ["O", 0.3198, 0.2363, 0.318], ["O", 0.2629, 0.0358, 0.6558], ["O", 0.5106, 0.769, 0.837], ["Ta", 0.1801, 0.6477, 0.6961], ["O", 0.4032, 0.598, 0.5515], ["O", 0.2704, 0.553, 0.7249], ["O", 0.5669, 0.0978, 0.3033], ["Hf", 0.8418, 0.9094, 0.3301], ["Ta", 0.9321, 0.5087, 0.4283], ["O", 0.1334, 0.8866, 0.5557], ["O", 0.12, 0.7768, 0.6578], ["O", 0.3658, 0.2017, 0.7842], ["Ta", 0.4358, 0.4378, 0.3068], ["Ta", 0.8324, 0.3157, 0.6753], ["O", 0.2657, 0.7533, 0.5432], ["Ta", 0.8955, 0.0914, 0.7052], ["Ta", 0.6551, 0.7111, 0.8395], ["Hf", 0.2314, 0.038, 0.8298], ["O", 0.5272, 0.9765, 0.896], ["Ta", 0.7379, 0.1065, 0.2864], ["Hf", 0.7828, 0.5624, 0.3295], ["O", 0.9866, 0.3684, 0.4268], ["O", 0.4941, 0.2854, 0.6137], ["O", 0.307, 0.8661, 0.4416], ["Hf", 0.0233, 0.4671, 0.2908], ["Ta", 0.0489, 0.2277, 0.5805], ["O", 0.9266, 0.5262, 0.8132], ["O", 0.9135, 0.2694, 0.7388], ["O", 0.5846, 0.3797, 0.3277], ["O", 0.0442, 0.0629, 0.5561], ["H", 0.271, 0.4902, 0.241], ["H", 0.6399, 0.6526, 0.2544], ["H", 0.9067, 0.6025, 0.2333], ["H", 0.1421, 0.5005, 0.1921], ["H", 0.2036, 0.7523, 0.8784], ["H", 0.4378, 0.8902, 0.9045], ["H", 0.5089, 0.0532, 0.9013], ["H", 0.2789, 0.6645, 0.8713]]}, "definitions": "The barrier for holes is the channel's valence edge less the insulator's, and that for electrons is the insulator's conduction edge less the channel's. By our own rule, the glass's valence edge passes over one filled level for every 20 anions, which in oxides usually puts it 0.2 to 0.7 eV under the highest, and with nitrogen can put it further. Its conduction edge passes over up to as many empty levels that are spread over fewer than ten atoms.", "run_times": ["r²SCAN and HSE06 on the channel in our DFT code, 2 runs (3 to 12 atoms): 8 to 30 s each on 16 vCPUs (AMD EPYC, Intel Xeon).", "melt, quench and vibrations of the glass with PET-MAD, 6 runs (97 atoms): 1,628 to 2,008 s each on 4 vCPUs (AMD EPYC).", "r²SCAN relaxation of the glass in our DFT code, 6 runs (97 atoms): 129 to 604 s each on 16 vCPUs (AMD EPYC, Intel Xeon).", "levels of the glass in our DFT code, once with HSE06 and twice with dielectric-dependent PBE0, 6 runs (97 atoms): 219 to 440 s each on 16 vCPUs (AMD EPYC, Intel Xeon).", "melt and quench of the film with PET-MAD, 16 runs (126 atoms): 765 to 1,824 s each on 4 vCPUs (AMD EPYC, Intel Xeon).", "relaxation of the sheet on the film with PET-MAD and D3, 16 runs (162 atoms): 427 to 564 s each on 4 vCPUs (AMD EPYC).", "r²SCAN+rVV10 relaxation of the stack in our DFT code, 16 runs (162 atoms): 81 to 314 s each on 16 vCPUs (AMD EPYC, Intel Xeon)."]}